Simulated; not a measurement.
{"formula": "Na4Sc3AlO8", "space_group": "R-3m", "property": "spin–orbit splittings at the band edges", "method": {"name": "r²SCAN with spin–orbit coupling", "program": "dft", "known_error": "In our tests on 11 semiconductors with no atom heavier than tellurium, r²SCAN's split-off energies were typically 5% under the measured ones (in Carrier and Wei, arXiv:cond-mat/0403409), while its gaps are usually too narrow, and its spin splittings have had only one test against measurement (Sakano et al., arXiv:1205.3005)."}, "notes": ["The bands, and so the gap, were made self-consistent with spin–orbit coupling, with no atom moved.", "The crystal has an inversion, which with time reversal keeps every level twofold, so no band's spins are split.", "The remaining notes are on the crystal's structure and ground state.", "The gap in r²SCAN is typically 20 to 30% too narrow, by our tests."], "structure": {"cell": {"a": 6.18, "c": 16.121}, "sites": [["Na", "3a", 0, 0, 0], ["Na", "9e", 0.5, 0, 0], ["Sc", "9d", 0.5, 0, 0.5], ["Al", "3b", 0, 0, 0.5], ["O", "6c", 0, 0, 0.2351], ["O", "18h", 0.1577, 0.8423, 0.5664]], "relaxed_in": "r²SCAN", "starting_structure": "a calculated one from the Alexandria database"}, "values": {"r²SCAN_gap_without_the_coupling_eV": 4.46, "r²SCAN_gap_with_the_coupling_eV": 4.44, "valence_top_at": "Γ", "conduction_bottom_at": "Γ", "valence_spin_splitting_meV": 0, "valence_spin_splitting_coefficient_α_eV_Å": 0, "conduction_spin_splitting_meV": 0, "conduction_spin_splitting_coefficient_α_eV_Å": 0}, "ground_state": {"method": "r²SCAN", "program": "dft", "energy_above_hull_meV_per_atom": 50, "magnetic_order": "none"}, "notes_on_the_results": {"notes": ["Without the coupling, neither edge is a threefold level that lies clear of the other bands, so no split-off energy is given."]}, "run_times": {"this_property": ["r²SCAN+SOC single point with band energies (16 atoms, 4×4×4 k-mesh, with a search for the band edges over many further k-points): 4 s on 16 vCPUs (AMD EPYC)."]}}